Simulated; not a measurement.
{"material": "amorphous SiO₂/largely crystalline HfO₂ with an oxide layer of 75% Nb and 25% Al", "family": "dipole layers between amorphous silica and largely crystalline hafnia", "design": {"dopant": "Nb", "codopant": "Al", "share": 25}, "added_cations_1e14_per_cm2": {"Al": 1.81, "Nb": 5.44}, "method": "Learned potentials made this structure. NEP89 quenched the two films, and PET-MAD relaxed them, and then, with every mass set to 25 u, melted the middle of the stack at 5000 K, held it at 3200 K for 4.5 ps, cooled it to 1400 K in 9 ps and then to 100 K, and relaxed it. r²SCAN at 500 eV (PAW, Γ point, dipole correction) then relaxed it for up to 12 steps, towards 0.12 eV/Å. Atoms tagged 0 stayed where the potentials put them, and those tagged 2 moved as one body. The undoped stacks' and crystalline oxides' values were calculated beforehand in the DFT code, with the same PAW files. A threshold shift is the vacuum step of a blank, which is the same stack with a layer of HfO₂, less this stack's.", "check_against_measurements": "This method missed its check: for six elements, differences between mean shifts were 0.32 V off, where 0.25 was allowed and predicting no change gives 0.44. That supports a large change's direction, and not its size. The other quantities are unchecked. Measured with Al alone, in other stacks: +40 mV for each 10¹⁴/cm² (Suarez-Segovia et al., IEEE Electron Device Letters), and +0.12 V for 0.56 nm of its oxide (Zheng et al., IEEE Transactions on Electron Devices, 2022). No measured shift was compared for Nb.", "limits": "There is no silicon channel, gate metal or fixed charge, and the layer was put at the interface by hand. The potentials have no explicit long-range electrostatics. PET-MAD's energies favour large dipoles more than r²SCAN's do, so it probably exaggerates differences between layers. The slab's free faces can set its gap. The melt's height is fixed by an assumed volume for each oxide, which the added thickness mostly repeats.", "note": "This is one small glass. Its step scatters from glass to glass by 0.6 to 1.2 V, depending on the layer, so only the mean of many is a prediction. A state's shares are as the DFT code divides it among the atoms, and another division would give other shares.", "zero_of_the_shifts": "The blank only adds HfO₂ to HfO₂, which should shift nothing, yet its vacuum step lies 0.26 ± 0.05 V from that of the stack with no layer, for an unknown cause. So the zero of these shifts is unsure by about that much, and those from the blank were mostly more negative than the measured ones. This layer's mean shift is negative from the blank and positive from the stack with no layer, so the calculation doesn't show which way it moves a threshold.", "threshold_shift_of_all_cells_V": {"mean": -0.023, "standard_error": 0.067, "cells": 127, "mean_from_the_stack_with_no_layer": 0.238}, "r2SCAN": {"vacuum_step_hafnia_less_silica_eV": -1.814, "slab_gap_eV": 3.555, "highest_filled_state_shares": {"Si": 0.01, "O": 0.95, "Hf": 0.01, "Al": 0.02, "Nb": 0.02}, "lowest_empty_state_shares": {"Si": 0.0, "O": 0.31, "Hf": 0.02, "Al": 0.0, "Nb": 0.66}, "threshold_shift_V": 0.395, "largest_force_left_eV_per_angstrom": 0.547, "dopants": {"Al": {"effective_coordination_number": 3.89, "oxygen_bond_angstrom": 1.785, "share_of_its_oxygens_on_Si": 0.43, "share_of_its_oxygens_on_Hf": 0.29}, "Nb": {"effective_coordination_number": 4.36, "oxygen_bond_angstrom": 1.908, "share_of_its_oxygens_on_Si": 0.13, "share_of_its_oxygens_on_Hf": 0.61}}, "Si_O_Si_bridges": 45, "oxygens_on_one_Si": 6, "O_O_bonds": 0}, "structure_from_the_learned_potentials": {"cell_angstrom": [10.5, 10.5, 30.0], "elements": "Si O O Si Si Si Si O O Si Si O Si O O O O O O Si O O Si O O O O Si O Si O Si O O O O O O Si O O O Si O Si O Si Si O Si O Si Si O O Si O O O O O O O Si O Si O O O O O O O O O Hf Hf Hf O O O Hf O Hf O Hf O Hf Hf Hf O O O Hf O O Hf Hf O O Hf Hf O O O Hf O O Hf O O Hf O O O O O Hf Hf O O Hf O O Hf O O Hf Hf O O O O O O O O O O O Hf O O O O O O O O O O Al Nb Nb O O O O O O O O Al Nb Nb O O Nb Nb O", "tags": "00011000001101010111011001100101111101110100111110001101111001001010101012121222221222212211211211212121112211121121212211221222211121121121112211111111111111111111111111", "positions_angstrom": [[0.76, 0.581, 6.188], [4.452, 4.374, 8.353], [8.65, 3.185, 7.077], [3.703, 3.282, 12.531], [9.856, 4.996, 10.714], [4.683, 7.5, 6.887], [5.706, 1.906, 6.28], [0.191, 9.733, 6.894], [2.17, 0.05, 5.535], [8.631, 1.666, 6.488], [7.144, 6.291, 11.074], [4.648, 7.8, 10.697], [9.533, 9.768, 8.037], [0.58, 8.385, 16.905], [4.379, 6.017, 6.274], [0.196, 7.779, 12.611], [1.183, 1.844, 7.113], [1.558, 0.975, 10.249], [8.573, 5.666, 11.4], [9.382, 2.6, 12.246], [5.341, 3.475, 6.015], [5.552, 10.034, 9.622], [6.561, 3.921, 12.431], [3.704, 10.429, 7.79], [3.813, 7.754, 8.243], [3.569, 10.059, 11.411], [0.317, 6.238, 10.44], [9.352, 4.511, 7.68], [2.787, 3.875, 6.377], [10.177, 9.227, 13.077], [4.206, 8.718, 5.896], [7.095, 8.798, 12.937], [10.104, 9.902, 9.548], [6.706, 8.874, 14.53], [10.332, 3.858, 11.766], [7.32, 3.239, 19.065], [7.197, 1.58, 5.737], [6.93, 7.347, 12.283], [3.275, 4.292, 9.51], [6.144, 5.029, 11.303], [8.646, 0.603, 7.73], [3.56, 3.918, 11.042], [1.56, 3.396, 7.324], [2.054, 3.38, 8.869], [3.365, 7.36, 9.761], [8.911, 6.298, 15.437], [1.197, 7.027, 11.541], [2.958, 1.002, 11.033], [2.094, 8.01, 10.57], [7.62, 7.162, 8.036], [9.89, 1.242, 5.494], [4.726, 0.668, 8.82], [4.965, 9.369, 10.995], [2.922, 1.864, 12.39], [8.622, 8.436, 8.033], [0.129, 0.4, 10.703], [7.124, 6.872, 9.564], [3.992, 1.59, 9.912], [5.29, 3.002, 12.744], [9.582, 4.357, 9.276], [0.354, 4.46, 7.045], [0.478, 10.227, 12.132], [4.675, 0.869, 5.56], [4.265, 4.461, 6.729], [9.528, 1.509, 11.046], [3.661, 10.243, 6.165], [2.896, 5.845, 9.64], [8.454, 5.859, 7.451], [10.435, 9.572, 14.655], [5.608, 1.663, 7.897], [7.814, 3.004, 12.085], [6.298, 7.531, 7.149], [10.135, 3.303, 18.877], [6.534, 1.593, 24.503], [7.65, 8.725, 20.763], [5.096, 1.592, 22.978], [6.246, 1.597, 19.292], [10.352, 5.087, 22.973], [6.209, 10.34, 22.691], [8.979, 5.086, 24.442], [3.683, 6.847, 22.498], [10.346, 1.591, 22.975], [8.586, 3.595, 15.995], [5.094, 8.593, 22.983], [3.681, 10.345, 22.495], [7.682, 10.34, 24.076], [8.941, 3.331, 22.49], [3.43, 6.738, 20.403], [7.684, 6.839, 24.076], [7.685, 3.336, 24.074], [2.32, 8.672, 20.472], [7.292, 10.355, 18.81], [3.723, 8.597, 24.455], [0.785, 5.074, 19.16], [3.571, 8.839, 16.341], [8.934, 6.841, 22.491], [3.392, 10.364, 20.421], [8.788, 10.34, 20.308], [1.282, 8.592, 24.503], [7.186, 6.699, 19.368], [2.432, 6.841, 24.08], [8.778, 3.163, 20.353], [6.218, 3.34, 22.682], [10.149, 1.521, 20.671], [2.292, 1.577, 20.426], [3.494, 3.408, 20.327], [0.968, 3.339, 22.683], [6.54, 5.088, 24.503], [0.901, 1.708, 18.873], [6.008, 8.459, 17.267], [8.591, 8.874, 16.885], [2.434, 3.339, 24.077], [5.61, 0.499, 16.577], [4.611, 7.082, 18.794], [0.961, 6.841, 22.69], [4.844, 8.59, 20.864], [0.959, 10.342, 22.689], [8.764, 6.982, 20.417], [2.43, 10.342, 24.079], [8.975, 8.591, 24.446], [1.967, 5.955, 12.418], [6.211, 8.435, 19.337], [3.725, 1.592, 24.452], [3.69, 3.338, 22.494], [4.495, 6.984, 16.863], [6.21, 6.842, 22.692], [1.288, 5.089, 24.503], [10.346, 8.592, 22.975], [5.101, 5.089, 22.979], [2.06, 6.781, 18.841], [3.224, 1.65, 16.377], [10.159, 8.686, 20.741], [8.931, 10.342, 22.489], [3.591, 5.165, 16.76], [4.862, 1.644, 20.83], [6.535, 8.59, 24.506], [2.136, 3.412, 18.668], [0.576, 5.28, 17.168], [1.282, 1.595, 24.504], [7.608, 1.455, 20.799], [0.886, 8.48, 19.0], [2.166, 5.028, 20.671], [3.728, 5.09, 24.448], [8.975, 1.586, 24.448], [1.74, 6.609, 14.991], [4.671, 2.904, 18.573], [4.728, 10.369, 18.881], [3.178, 4.047, 13.84], [8.586, 9.372, 12.809], [10.073, 6.888, 18.936], [6.147, 6.07, 16.295], [10.101, 2.904, 15.271], [7.021, 9.688, 16.199], [3.812, 10.496, 17.113], [0.215, 1.55, 16.552], [6.961, 4.79, 13.773], [6.023, 9.7, 12.159], [10.169, 10.354, 18.586], [2.246, 10.418, 18.412], [4.679, 5.062, 20.813], [0.491, 4.334, 14.774], [8.357, 0.568, 15.863], [1.798, 5.122, 13.925], [4.14, 3.384, 16.784], [7.495, 4.995, 15.515], [9.739, 2.127, 13.731], [9.749, 5.064, 20.756], [0.247, 6.606, 16.032], [9.966, 10.213, 16.396], [5.711, 3.471, 16.01]]}, "structure_after_r2SCAN": {"cell_angstrom": [10.5, 10.5, 30.0], "elements": "Si O O Si Si Si Si O O Si Si O Si O O O O O O Si O O Si O O O O Si O Si O Si O O O O O O Si O O O Si O Si O Si Si O Si O Si Si O O Si O O O O O O O Si O Si O O O O O O O O O Hf Hf Hf O O O Hf O Hf O Hf O Hf Hf Hf O O O Hf O O Hf Hf O O Hf Hf O O O Hf O O Hf O O Hf O O O O O Hf Hf O O Hf O O Hf O O Hf Hf O O O O O O O O O O O Hf O O O O O O O O O O Al Nb Nb O O O O O O O O Al Nb Nb O O Nb Nb O", "tags": "00011000001101010111011001100101111101110100111110001101111001001010101012121222221222212211211211212121112211121121212211221222211121121121112211111111111111111111111111", "positions_angstrom": [[0.76, 0.581, 6.188], [4.452, 4.374, 8.353], [8.65, 3.185, 7.077], [3.814, 3.128, 12.471], [9.904, 4.962, 10.722], [4.683, 7.5, 6.887], [5.706, 1.906, 6.28], [0.191, 9.733, 6.894], [2.17, 0.05, 5.535], [8.631, 1.666, 6.488], [7.163, 6.205, 11.048], [4.746, 7.735, 10.644], [9.533, 9.768, 8.037], [0.404, 8.071, 16.625], [4.379, 6.017, 6.274], [0.491, 7.551, 12.89], [1.183, 1.844, 7.113], [1.694, 0.766, 10.234], [8.631, 5.673, 11.391], [9.451, 2.499, 12.138], [5.341, 3.475, 6.015], [5.579, 9.984, 9.505], [6.646, 3.719, 12.194], [3.704, 10.429, 7.79], [3.813, 7.754, 8.243], [3.768, 9.987, 11.474], [0.456, 6.148, 10.602], [9.352, 4.511, 7.68], [2.787, 3.875, 6.377], [10.286, 9.004, 13.059], [4.206, 8.718, 5.896], [7.151, 8.624, 12.885], [10.165, 9.798, 9.511], [6.633, 8.948, 14.397], [10.368, 3.784, 11.718], [6.883, 3.012, 18.722], [7.197, 1.58, 5.737], [6.825, 7.142, 12.338], [3.29, 4.264, 9.513], [6.229, 4.87, 11.114], [8.646, 0.603, 7.73], [3.578, 3.858, 11.047], [1.56, 3.396, 7.324], [2.054, 3.38, 8.869], [3.422, 7.328, 9.764], [8.895, 6.254, 15.098], [1.418, 6.888, 11.664], [3.055, 0.869, 11.06], [2.198, 7.948, 10.673], [7.62, 7.162, 8.036], [9.89, 1.242, 5.494], [4.726, 0.668, 8.82], [5.117, 9.298, 10.899], [2.939, 1.768, 12.392], [8.622, 8.436, 8.033], [0.256, 0.219, 10.672], [7.162, 6.871, 9.575], [4.054, 1.554, 9.967], [5.393, 2.78, 12.542], [9.582, 4.357, 9.276], [0.354, 4.46, 7.045], [0.56, 9.935, 12.036], [4.675, 0.869, 5.56], [4.265, 4.461, 6.729], [9.717, 1.366, 11.022], [3.661, 10.243, 6.165], [2.936, 5.818, 9.666], [8.454, 5.859, 7.451], [10.486, 9.6, 14.553], [5.608, 1.663, 7.897], [7.888, 2.818, 11.787], [6.298, 7.531, 7.149], [9.716, 3.101, 18.593], [6.108, 1.359, 24.162], [7.214, 8.515, 20.392], [4.67, 1.358, 22.636], [5.851, 1.328, 18.825], [9.926, 4.853, 22.632], [5.783, 10.107, 22.349], [8.553, 4.852, 24.1], [3.257, 6.613, 22.157], [9.92, 1.357, 22.633], [8.61, 3.669, 15.816], [4.668, 8.359, 22.642], [3.255, 10.111, 22.154], [7.256, 10.106, 23.734], [8.515, 3.098, 22.149], [3.085, 6.514, 20.04], [7.258, 6.606, 23.734], [7.259, 3.103, 23.732], [1.925, 8.525, 20.06], [7.034, 10.084, 18.371], [3.297, 8.363, 24.114], [0.381, 4.842, 18.948], [3.369, 8.839, 15.951], [8.509, 6.608, 22.15], [3.038, 10.177, 20.066], [8.417, 10.105, 19.973], [0.856, 8.358, 24.161], [6.747, 6.465, 18.99], [2.006, 6.608, 23.739], [8.331, 2.922, 20.017], [5.792, 3.106, 22.341], [9.735, 1.305, 20.374], [1.916, 1.38, 20.166], [3.139, 3.18, 19.963], [0.542, 3.105, 22.341], [6.114, 4.854, 24.162], [0.556, 1.56, 18.605], [5.698, 8.295, 16.884], [8.454, 8.79, 16.624], [2.008, 3.106, 23.735], [5.485, 0.568, 16.576], [4.147, 6.951, 18.332], [0.535, 6.608, 22.348], [4.431, 8.286, 20.536], [0.533, 10.109, 22.348], [8.294, 6.748, 20.09], [2.004, 10.109, 23.738], [8.549, 8.358, 24.105], [2.317, 5.852, 12.468], [5.772, 8.206, 18.967], [3.299, 1.358, 24.11], [3.264, 3.104, 22.153], [4.132, 6.819, 16.368], [5.784, 6.609, 22.351], [0.862, 4.855, 24.161], [9.92, 8.358, 22.634], [4.675, 4.855, 22.638], [1.634, 6.51, 18.613], [3.141, 1.476, 15.774], [9.732, 8.444, 20.437], [8.505, 10.108, 22.147], [3.586, 4.813, 16.567], [4.49, 1.43, 20.454], [6.109, 8.357, 24.164], [1.719, 3.248, 18.436], [0.193, 5.164, 16.932], [0.856, 1.361, 24.163], [7.198, 1.171, 20.383], [0.458, 8.181, 18.704], [1.788, 4.799, 20.421], [3.302, 4.857, 24.106], [8.549, 1.352, 24.107], [2.169, 6.393, 15.148], [4.249, 2.548, 18.125], [4.419, 10.053, 18.598], [3.434, 3.844, 13.892], [8.716, 8.947, 12.744], [9.643, 6.651, 18.669], [5.88, 6.054, 15.727], [10.106, 2.934, 15.156], [6.83, 9.633, 16.162], [3.542, 10.442, 16.77], [0.075, 1.537, 16.414], [7.091, 4.548, 13.528], [6.327, 9.603, 11.906], [9.932, 10.153, 18.309], [2.014, 10.465, 17.994], [4.313, 4.843, 20.434], [0.645, 4.329, 14.604], [8.21, 0.542, 15.674], [2.119, 5.02, 13.969], [4.201, 3.136, 16.252], [7.411, 4.977, 15.28], [9.731, 2.109, 13.658], [9.313, 4.833, 20.46], [0.251, 6.393, 15.679], [9.755, 10.2, 16.184], [5.869, 3.392, 15.736]]}, "run_times": ["melt and quench of 2 cells with the learned potential PET-MAD, 64 runs (170 atoms): 2,141 to 6,332 s each on 4 vCPUs (AMD EPYC, Intel Xeon).", "r²SCAN relaxation, 128 runs (170 atoms): 119 to 1,205 s each on 16 vCPUs (AMD EPYC, Intel Xeon).", "HSE06 single point, 4 runs (170 atoms): 407 to 812 s each on 16 vCPUs (AMD EPYC)."]}